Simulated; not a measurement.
{"formula": "Bi1.8Sb0.2Te3", "space_group": "R-3m", "property": "random alloy", "of": {"alloy": "(Bi1-xSbx)2Te3", "x": 0.1}, "method": {"name": "r²SCAN+rVV10 on a special quasirandom cell of 75 atoms, at 0 K and without the entropy of mixing; the gap is HSE06's without spin–orbit coupling, self-consistent on one k-point, plus what a dense mesh adds in the end members, and with degenerate band edges averaged", "program": "The DFT code, and icet 4.0 for the arrangement", "known_error": "In our tests on 56 compounds of Tl, Pb or Bi, HSE06 without spin–orbit coupling missed the measured gap by 0.5 eV on average, and was usually too wide."}, "notes": ["A point with no name holds a band edge of an end member, and in the alloy may lie on a valley's slope.", "In our tests two codes' mixing energies differed by up to 1.3 meV per atom, which here would be 0.04 eV in the interaction parameter.", "The cell holds only 3 Sb atoms, so it is a rough stand-in for a random alloy, above all for the bowing.", "The distances are means over each shared site's 6 nearest atoms.", "The formation energy is relative to rhombohedral Bi, rhombohedral Sb and trigonal Te.", "Our list of phases has no other structure of this formula, so none was compared.", "Coordinates of k are in the reciprocal axes of the conventional cell."], "values": {"band_gap_eV": 0.78, "band_gap_with_spin_orbit_eV": null, "gap_type": "direct", "valence_top_at": "Γ", "conduction_bottom_at": "Γ", "gaps_to_the_conduction_edge_at_other_points_eV": {"near k = (0, 0.07, 1.04)": 1.01, "zone-boundary point k = (0.5, 0, 0.5)": 1.1, "near k = (0.07, 0.07, 0)": 1.13}, "bowing_at_this_x_eV": 0.33, "end_members_gaps_in_this_structure_eV": {"Bi2Te3": 0.86, "Sb2Te3": 0.43}, "mixing_energy_meV_per_atom": 0.5, "interaction_parameter_eV_per_shared_site": 0.013, "formation_energy_eV_per_atom": -0.257, "density_g_per_cm3": 7.48, "volume_Å3_per_atom": 34.79, "volume_above_vegards_law_percent": -0.1, "mean_nearest_neighbour_distances_Å": {"Bi–Te": 3.16, "Sb–Te": 3.1}}, "structure": {"cell": {"a": 4.383, "c": 31.362}, "sites": [[{"Bi": 0.9, "Sb": 0.1}, "6c", 0, 0, 0.3982], ["Te", "3a", 0, 0, 0], ["Te", "6c", 0, 0, 0.2139]], "relaxed_in": "r²SCAN+rVV10", "starting_structure": "one between the relaxed Bi2Te3 and Sb2Te3, both begun in the structure of Bi2Te3, which is a measured one from the Crystallography Open Database"}, "ground_state": {"method": "r²SCAN+rVV10", "program": "dft", "energy_above_hull_meV_per_atom": 0}, "notes_on_the_results": {"notes": ["The gap with spin–orbit coupling has no value, since the coupling may have inverted r²SCAN+rVV10's bands, whose gap is 0.63 eV without it. Taken as it stands, the coupling's change of −0.30 eV would give 0.48 eV.", "The structure is the supercell's average, in Bi2Te3's symmetry, and the atoms lie up to 0.10 Å from its sites. A learned potential took the relaxation's first steps, and DFT finished it."]}, "run_times": {"this_property": ["r²SCAN+rVV10 single point, 8 runs (5 atoms): from 10 s (100 k-points) to 22 s (64 k-points, spin-polarised) on 4 vCPUs, summing to 2.1 min.", "r²SCAN+rVV10 relaxation, 5 runs (5 atoms): from 28 s (64 k-points, 5 steps) to 67 s (121 k-points, 10 steps) on 4 vCPUs, summing to 4.2 min.", "r²SCAN+rVV10 relaxation, 3 runs: from 31 s (5 atoms, 338 k-points, 8 steps) to 41 min (75 atoms, 2×2×2 k-mesh, 7 steps) on 16 vCPUs (Intel Xeon), summing to 43 min.", "r²SCAN+rVV10 single point with band energies, 7 runs (5 atoms): from 8 s (144 k-points, bands at 23 k-points) to 20 s (144 k-points, bands at 94 k-points) on 4 vCPUs, summing to 88 s.", "r²SCAN+rVV10 single point with band energies (75 atoms, 1 k-point, bands at 10 k-points): 13 min on 16 vCPUs (Intel Xeon).", "r²SCAN+rVV10+SOC single point with band energies, 3 runs (5 atoms): from 28 s (100 k-points, bands at 6 k-points) to 61 s (15 k-points, bands at 7 k-points) on 4 vCPUs (Intel Xeon), summing to 2.5 min.", "r²SCAN+rVV10+SOC single point with band energies (5 atoms, 100 k-points, with a search for the band edges): 66 s on 16 vCPUs (Intel Xeon).", "r²SCAN+rVV10+SOC single point with band energies (75 atoms, 1 k-point, bands at 1 k-point): 11 min on 32 vCPUs (AMD EPYC).", "The learned potential PET-MAD, first guess at the structure, which DFT may not use (5 atoms): 10 s on 4 vCPUs (Intel Xeon).", "The learned potential PET-MAD, relaxations of the shaken end members, with the choice of their supercell (75 atoms): 55 s on 4 vCPUs (AMD EPYC).", "HSE06 single point with band energies, 4 runs (5 atoms, bands at 7 k-points): from 48 s (100 k-points) to 99 s (15 k-points) on 16 vCPUs, summing to 5.2 min.", "icet and the learned potential PET-MAD, search for a special quasirandom structure, and its relaxation to start DFT from (75 atoms): 36 s on 4 vCPUs (Intel Xeon).", "HSE06 single point with unfolded bands (75 atoms, 1 k-point, bands at 4 k-points): 18 min on 32 vCPUs (AMD EPYC).", "Together these used 33 vCPU-hours.", "Of these, the runs added for a random alloy's supercell used 32 vCPU-hours.", "Its runs, timed or not, include those on its pure end members."]}}